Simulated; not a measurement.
{"material": "amorphous Ga₂Ge₂O₇ on monolayer WSe₂", "family": "amorphous insulators on monolayer channels", "design": {"channel": "WSe2", "host": "Ga", "guest": "Ge", "share": 0.5, "nitrogen": 0}, "what": "one periodic stack of amorphous Ga₂Ge₂O₇ and monolayer WSe₂, with two interfaces", "formula": "Ga26W12Ge26H8O95Se24", "method": "A stack is periodic, with one perfect trigonal prismatic sheet of 12 formula units between the two faces of a film of the insulator. The film was melted and quenched alone by the learned potential PET-MAD, with every mass set to 25 u, and four hydrogens on each face, which extra anions balance (two H₂O in an oxide). Restraints kept it within 21 Å, the anions apart, and each hydrogen on an anion near its face. That potential, with D3's dispersion, laid the sheet on the film and set the stack's height. Then r²SCAN+rVV10 relaxed its atoms for up to about eight steps at Γ, and r²SCAN at one other k-point lined up the sheet and the film's middle by the potentials at their atoms. The insulator's edges are medians over 6 cells of the glass alone, which PET-MAD quenched and r²SCAN relaxed. They are from PBE0 with 1/ε∞ of exact exchange, in one snapshot of PET-MAD's zero-point and 300 K vibrations. The sheet is cut from the 2H crystal, as r²SCAN+rVV10 relaxes that. Its edges are the free sheet's in HSE06, each moved as spin–orbit coupling moves r²SCAN's. The code is our DFT code, but for the crystal, the spin–orbit shifts and the glass's ε∞, which are VASP's.", "check_against_measurements": {"summary": "This method failed its check, against 20 barriers for holes by photoemission on MoS₂ and WS₂ of one or more layers. A change of insulator was 1.31 eV off (root mean square), where 0.5 was allowed and predicting no change gives 1.28. The values were 1.0 eV off, and the worst, one each of TiO₂ and ZnO, 2.5 eV. Three changes of channel on silica were 0.95 eV off, against 0.57. Six conduction edges by internal photoemission were from 0.4 eV too low to 1.4 eV too high. These figures are from before hydrogen was tethered to the anions in the melt. The channel's gap, which the barrier for electrons subtracts, is unchecked, as are the density, the permittivity and the bonds.", "properties": {}}, "caveats": ["The barriers rest on the dipoles of the film's faces, which the potential and the assumed amount of hydrogen set, and the standard errors leave that out. The potential feels no long-range field, and nothing keeps a film unpolarised. So a stack's barriers are for the film's middle, between faces whose own can differ by 2 eV. An insulator that is grown on a sheet may meet it quite differently, and its screening of the sheet's gap isn't included.", "A stack has a gap if r²SCAN gives it over 0.3 eV at its one k-point. The others are averaged in, and the mean is unsound if they are the majority.", "By our own rule, a cell is partly crystallised if its cations' strongest Bragg peak is over half a perfect crystal's. Glassy ones have 0.15 to 0.4 of it, and some lie between.", "The hybrid's gaps of these glasses can miss those of real films by about 2 eV either way. Silica's is 9.9 eV against a measured 8.9 (Afanas'ev and Stesmans, 2000).", "The quick quench leaves defects in some films, such as molecules of water, or silicon with under four anions."], "this_stack": {"electron_barrier_ev": 0.231, "hole_barrier_ev": 3.708, "r2scan_gap_at_one_k_point_ev": 1.942}, "mean_of_all_stacks": {"electron_barrier_ev": -0.627, "hole_barrier_ev": 4.566, "percent_with_a_gap": 93.75}, "partly_crystallised": false, "strongest_bragg_peak_of_the_cations": 0.161, "closest_pair_across_without_hydrogen": {"atoms": "Se–O", "angstrom": 2.82}, "hydrogens_on_no_anion": 0, "oxygens_with_two_or_more_hydrogens": 1, "quench_ps": 15.6, "structure_from_learned_potential": {"lattice_angstrom": [[11.424, 0.0, 0.0], [-5.712, 9.894, 0.0], [0.0, 0.0, 27.4]], "sites_fractional": [["W", 0.1663, 0.6685, 0.0524], ["Se", 0.8314, 0.3345, 0.992], ["Se", 0.8326, 0.3352, 0.1132], ["W", 0.3329, 0.0015, 0.0531], ["Se", 0.9989, 0.6679, 0.9916], ["Se", 0.0, 0.6683, 0.1127], ["W", 0.1657, 0.1682, 0.0533], ["Se", 0.8318, 0.8351, 0.992], ["Se", 0.8321, 0.8369, 0.1114], ["W", 0.3326, 0.5019, 0.0532], ["Se", 0.9999, 0.1685, 0.9922], ["Se", 0.9985, 0.1688, 0.1135], ["W", 0.499, 0.8355, 0.0528], ["Se", 0.1665, 0.5012, 0.9922], ["Se", 0.1643, 0.5009, 0.1129], ["W", 0.5009, 0.335, 0.0542], ["Se", 0.1669, 0.0029, 0.9922], ["Se", 0.1653, 0.0009, 0.1135], ["W", 0.6641, 0.6677, 0.0528], ["Se", 0.3356, 0.3352, 0.9941], ["Se", 0.3322, 0.335, 0.1142], ["W", 0.8318, 0.0039, 0.0524], ["Se", 0.4983, 0.6678, 0.9922], ["Se", 0.4985, 0.6689, 0.1137], ["W", 0.6649, 0.1678, 0.053], ["Se", 0.3329, 0.8356, 0.9918], ["Se", 0.3322, 0.8342, 0.1135], ["W", 0.8321, 0.5018, 0.0527], ["Se", 0.499, 0.169, 0.9926], ["Se", 0.499, 0.1669, 0.1145], ["W", 0.0003, 0.8352, 0.0522], ["Se", 0.6646, 0.5014, 0.9928], ["Se", 0.6675, 0.5036, 0.1141], ["W", 0.9985, 0.3342, 0.0524], ["Se", 0.665, 0.0021, 0.9918], ["Se", 0.6652, 0.0018, 0.1137], ["O", 0.5851, 0.4492, 0.4221], ["Ge", 0.5526, 0.9259, 0.7873], ["O", 0.0293, 0.1886, 0.6379], ["O", 0.3111, 0.9166, 0.3873], ["O", 0.7495, 0.6834, 0.376], ["Ge", 0.3902, 0.8207, 0.3717], ["O", 0.2224, 0.8939, 0.601], ["Ga", 0.0134, 0.472, 0.8026], ["Ga", 0.589, 0.6901, 0.8124], ["O", 0.2215, 0.3871, 0.5609], ["O", 0.2521, 0.3891, 0.4631], ["O", 0.9625, 0.2074, 0.4336], ["O", 0.4597, 0.8591, 0.4374], ["O", 0.8971, 0.0922, 0.5305], ["O", 0.9244, 0.0578, 0.8109], ["O", 0.6495, 0.6544, 0.602], ["O", 0.7035, 0.5003, 0.7948], ["O", 0.1303, 0.597, 0.5704], ["Ge", 0.7293, 0.5597, 0.5946], ["Ga", 0.3554, 0.3825, 0.7686], ["Ge", 0.1116, 0.5437, 0.6833], ["O", 0.4489, 0.3984, 0.4932], ["Ge", 0.889, 0.8237, 0.3505], ["Ga", 0.5918, 0.0233, 0.6639], ["O", 0.7911, 0.8989, 0.6602], ["O", 0.1818, 0.8244, 0.2264], ["O", 0.5221, 0.6746, 0.6873], ["Ga", 0.1335, 0.3622, 0.8547], ["Ga", 0.819, 0.0594, 0.47], ["O", 0.4338, 0.9643, 0.5284], ["Ga", 0.7653, 0.2802, 0.5208], ["O", 0.9547, 0.3954, 0.6691], ["Ga", 0.1267, 0.6644, 0.5103], ["O", 0.3853, 0.5275, 0.2853], ["Ge", 0.4263, 0.4615, 0.4342], ["O", 0.653, 0.0954, 0.8043], ["Ge", 0.4155, 0.4095, 0.3171], ["O", 0.2086, 0.5023, 0.6437], ["Ga", 0.9496, 0.7023, 0.695], ["O", 0.01, 0.9587, 0.5867], ["Ge", 0.4954, 0.6003, 0.6298], ["O", 0.9591, 0.5787, 0.8439], ["Ge", 0.8285, 0.3115, 0.7166], ["O", 0.7966, 0.1442, 0.3511], ["O", 0.1092, 0.0357, 0.2417], ["O", 0.4221, 0.5732, 0.7848], ["O", 0.5103, 0.6373, 0.4418], ["O", 0.5871, 0.4614, 0.3166], ["Ge", 0.0438, 0.8179, 0.5994], ["O", 0.633, 0.4027, 0.6207], ["O", 0.005, 0.0315, 0.7271], ["O", 0.897, 0.463, 0.756], ["Ga", 0.3616, 0.9497, 0.4575], ["O", 0.8909, 0.7987, 0.8399], ["O", 0.3757, 0.1088, 0.4767], ["O", 0.3027, 0.6421, 0.3851], ["Ge", 0.674, 0.8163, 0.7044], ["Ge", 0.2986, 0.7811, 0.2482], ["O", 0.0331, 0.8702, 0.6628], ["O", 0.9495, 0.3136, 0.8443], ["O", 0.1114, 0.4856, 0.2932], ["O", 0.4896, 0.3993, 0.7252], ["Ge", 0.1568, 0.5781, 0.3474], ["O", 0.7759, 0.3836, 0.4673], ["O", 0.1583, 0.3261, 0.2298], ["O", 0.8806, 0.3193, 0.5692], ["Ga", 0.8994, 0.2421, 0.6222], ["O", 0.4611, 0.9149, 0.2367], ["Ga", 0.8321, 0.1496, 0.8117], ["O", 0.0592, 0.4074, 0.3813], ["O", 0.766, 0.5857, 0.6997], ["O", 0.8951, 0.6539, 0.6167], ["Ge", 0.3311, 0.0155, 0.6429], ["O", 0.6022, 0.8467, 0.8306], ["Ge", 0.9995, 0.021, 0.5289], ["O", 0.3266, 0.2539, 0.2891], ["O", 0.5992, 0.2765, 0.5304], ["O", 0.691, 0.1004, 0.4996], ["O", 0.9114, 0.2367, 0.7509], ["O", 0.4707, 0.123, 0.6024], ["O", 0.6341, 0.9871, 0.603], ["Ga", 0.4488, 0.2891, 0.6247], ["O", 0.7336, 0.9367, 0.4229], ["Ga", 0.0995, 0.3919, 0.4485], ["O", 0.6646, 0.2938, 0.7193], ["O", 0.0564, 0.6358, 0.3739], ["O", 0.2148, 0.3146, 0.7172], ["Ge", 0.655, 0.4404, 0.7304], ["Ga", 0.8861, 0.722, 0.4976], ["O", 0.3531, 0.23, 0.5625], ["Ga", 0.9109, 0.5044, 0.423], ["Ga", 0.8772, 0.6491, 0.8045], ["Ge", 0.7163, 0.9662, 0.3623], ["O", 0.9288, 0.6681, 0.4423], ["O", 0.1922, 0.8015, 0.4653], ["Ge", 0.6913, 0.5115, 0.3683], ["O", 0.0378, 0.9046, 0.3839], ["Ga", 0.9129, 0.9065, 0.779], ["O", 0.7614, 0.1713, 0.6699], ["Ga", 0.207, 0.3363, 0.652], ["O", 0.592, 0.8314, 0.5167], ["O", 0.7252, 0.777, 0.7606], ["O", 0.378, 0.8216, 0.7836], ["Ga", 0.0596, 0.198, 0.7545], ["Ge", 0.5868, 0.9679, 0.5432], ["O", 0.1587, 0.5361, 0.7446], ["O", 0.1824, 0.2935, 0.8039], ["Ge", 0.9675, 0.2294, 0.3669], ["O", 0.3081, 0.1504, 0.6612], ["Ga", 0.1523, 0.2034, 0.2757], ["O", 0.1807, 0.5425, 0.8373], ["O", 0.2789, 0.7519, 0.3121], ["O", 0.9316, 0.7631, 0.2985], ["O", 0.6206, 0.6062, 0.863], ["O", 0.0421, 0.5055, 0.4689], ["O", 0.0963, 0.6835, 0.6785], ["Ga", 0.3032, 0.6384, 0.7863], ["Ga", 0.6304, 0.4126, 0.4851], ["O", 0.3052, 0.6398, 0.5056], ["O", 0.8941, 0.7429, 0.2087], ["O", 0.4209, 0.6659, 0.5918], ["O", 0.7955, 0.4448, 0.3695], ["O", 0.2774, 0.6337, 0.2179], ["O", 0.3544, 0.4015, 0.3768], ["Ge", 0.2355, 0.489, 0.2538], ["O", 0.9712, 0.7766, 0.7588], ["O", 0.4203, 0.9687, 0.6821], ["O", 0.9046, 0.8863, 0.4896], ["Ge", 0.4619, 0.7334, 0.4756], ["O", 0.1968, 0.331, 0.9097], ["Ga", 0.0538, 0.8501, 0.2528], ["Ge", 0.5835, 0.4425, 0.8462], ["O", 0.0606, 0.1833, 0.3315], ["Ga", 0.9776, 0.0013, 0.6589], ["O", 0.616, 0.9301, 0.7238], ["O", 0.0288, 0.7524, 0.5381], ["O", 0.4244, 0.3382, 0.8257], ["O", 0.6459, 0.3713, 0.8883], ["O", 0.8142, 0.9164, 0.328], ["O", 0.7397, 0.5662, 0.5274], ["Ge", 0.2581, 0.5592, 0.5696], ["O", 0.3925, 0.421, 0.6335], ["Ge", 0.4341, 0.1327, 0.5377], ["O", 0.1506, 0.1421, 0.5022], ["O", 0.5485, 0.8954, 0.3408], ["Ge", 0.2795, 0.3024, 0.5204], ["Ga", 0.1027, 0.7978, 0.4072], ["H", 0.826, 0.7091, 0.2344], ["H", 0.5171, 0.9265, 0.265], ["H", 0.1906, 0.0679, 0.2224], ["H", 0.8677, 0.7854, 0.1832], ["H", 0.2535, 0.2964, 0.898], ["H", 0.0326, 0.6434, 0.8639], ["H", 0.738, 0.3968, 0.8804], ["H", 0.8226, 0.7837, 0.8638]]}, "structure_after_r2scan": {"lattice_angstrom": [[11.424, 0.0, 0.0], [-5.712, 9.894, 0.0], [0.0, 0.0, 27.4]], "sites_fractional": [["W", 0.1916, 0.6799, 0.0493], ["Se", 0.8571, 0.3466, 0.9883], ["Se", 0.8584, 0.3471, 0.1101], ["W", 0.3582, 0.0136, 0.05], ["Se", 0.0251, 0.6799, 0.9879], ["Se", 0.026, 0.6801, 0.11], ["W", 0.1907, 0.1801, 0.0495], ["Se", 0.8573, 0.8468, 0.9883], ["Se", 0.8572, 0.8483, 0.1081], ["W", 0.358, 0.5135, 0.0494], ["Se", 0.0248, 0.1802, 0.988], ["Se", 0.0241, 0.1809, 0.1104], ["W", 0.525, 0.8466, 0.0494], ["Se", 0.1919, 0.5141, 0.9883], ["Se", 0.1905, 0.5124, 0.1101], ["W", 0.5261, 0.3462, 0.0505], ["Se", 0.1924, 0.0142, 0.9885], ["Se", 0.1904, 0.0131, 0.1106], ["W", 0.6892, 0.6789, 0.0491], ["Se", 0.3613, 0.3466, 0.9898], ["Se", 0.3578, 0.3467, 0.1108], ["W", 0.8577, 0.0159, 0.0488], ["Se", 0.5237, 0.6797, 0.988], ["Se", 0.5238, 0.6798, 0.1105], ["W", 0.6905, 0.1797, 0.0496], ["Se", 0.3584, 0.8476, 0.9886], ["Se", 0.3581, 0.8459, 0.1106], ["W", 0.8584, 0.5142, 0.0494], ["Se", 0.5238, 0.1796, 0.989], ["Se", 0.525, 0.1792, 0.1113], ["W", 0.0256, 0.8466, 0.0489], ["Se", 0.6906, 0.5131, 0.9889], ["Se", 0.6925, 0.5145, 0.1108], ["W", 0.0249, 0.3467, 0.0489], ["Se", 0.6905, 0.0139, 0.988], ["Se", 0.6911, 0.0136, 0.1104], ["O", 0.5836, 0.4505, 0.4229], ["Ge", 0.5445, 0.9191, 0.7892], ["O", 0.0182, 0.1822, 0.6387], ["O", 0.3069, 0.9146, 0.3882], ["O", 0.7467, 0.6808, 0.3745], ["Ge", 0.386, 0.8186, 0.3725], ["O", 0.2152, 0.8913, 0.6023], ["Ga", 0.9834, 0.4596, 0.8154], ["Ga", 0.577, 0.6812, 0.8141], ["O", 0.2144, 0.3816, 0.5599], ["O", 0.2476, 0.3851, 0.4632], ["O", 0.9602, 0.2068, 0.4344], ["O", 0.4545, 0.8563, 0.4385], ["O", 0.8953, 0.0929, 0.5314], ["O", 0.9169, 0.0516, 0.813], ["O", 0.6401, 0.6491, 0.6015], ["O", 0.6943, 0.4965, 0.7949], ["O", 0.124, 0.5965, 0.5701], ["Ge", 0.7225, 0.5563, 0.595], ["Ga", 0.346, 0.3786, 0.7669], ["Ge", 0.1083, 0.5424, 0.6815], ["O", 0.4446, 0.395, 0.4937], ["Ge", 0.8863, 0.823, 0.3498], ["Ga", 0.5893, 0.0194, 0.6659], ["O", 0.7798, 0.8926, 0.6607], ["O", 0.1861, 0.8306, 0.2278], ["O", 0.5141, 0.6677, 0.688], ["Ga", 0.1301, 0.3606, 0.8547], ["Ga", 0.8171, 0.0598, 0.4709], ["O", 0.4303, 0.9634, 0.5297], ["Ga", 0.762, 0.2794, 0.5219], ["O", 0.9477, 0.3932, 0.6714], ["Ga", 0.1209, 0.6641, 0.5106], ["O", 0.381, 0.5255, 0.2865], ["Ge", 0.4232, 0.4602, 0.435], ["O", 0.6457, 0.0887, 0.8057], ["Ge", 0.4096, 0.4061, 0.3179], ["O", 0.1915, 0.4894, 0.6389], ["Ga", 0.9465, 0.7014, 0.6981], ["O", 0.0029, 0.9559, 0.588], ["Ge", 0.4869, 0.5951, 0.6301], ["O", 0.9278, 0.567, 0.853], ["Ge", 0.8278, 0.3122, 0.7202], ["O", 0.7926, 0.1433, 0.353], ["O", 0.0951, 0.036, 0.2388], ["O", 0.4103, 0.567, 0.7864], ["O", 0.5069, 0.6357, 0.4435], ["O", 0.5808, 0.4552, 0.3174], ["Ge", 0.0362, 0.8145, 0.6008], ["O", 0.6259, 0.4008, 0.6223], ["O", 0.991, 0.0249, 0.728], ["O", 0.9023, 0.4656, 0.7604], ["Ga", 0.3583, 0.949, 0.4579], ["O", 0.8779, 0.7949, 0.8418], ["O", 0.3738, 0.1083, 0.4773], ["O", 0.2982, 0.6401, 0.3863], ["Ge", 0.6658, 0.8086, 0.7058], ["Ge", 0.2999, 0.784, 0.2491], ["O", 0.0229, 0.8656, 0.6643], ["O", 0.939, 0.3013, 0.851], ["O", 0.1084, 0.4845, 0.2939], ["O", 0.4839, 0.3993, 0.7235], ["Ge", 0.1537, 0.577, 0.3479], ["O", 0.7723, 0.3815, 0.4681], ["O", 0.1564, 0.3276, 0.2296], ["O", 0.8736, 0.3177, 0.5715], ["Ga", 0.8885, 0.2372, 0.6243], ["O", 0.4632, 0.9168, 0.2389], ["Ga", 0.8235, 0.1408, 0.8155], ["O", 0.0555, 0.4064, 0.3819], ["O", 0.7629, 0.5858, 0.7004], ["O", 0.8878, 0.6501, 0.6166], ["Ge", 0.3271, 0.0122, 0.6436], ["O", 0.5961, 0.8406, 0.832], ["Ge", 0.9945, 0.0181, 0.5298], ["O", 0.3192, 0.2494, 0.2909], ["O", 0.5954, 0.2748, 0.5314], ["O", 0.688, 0.0994, 0.5004], ["O", 0.9039, 0.2332, 0.7552], ["O", 0.466, 0.1221, 0.6034], ["O", 0.6368, 0.9948, 0.6038], ["Ga", 0.442, 0.2857, 0.6258], ["O", 0.7288, 0.9356, 0.4246], ["Ga", 0.0971, 0.3922, 0.449], ["O", 0.6654, 0.297, 0.7222], ["O", 0.0525, 0.6344, 0.3746], ["O", 0.2063, 0.3023, 0.7159], ["Ge", 0.6487, 0.4404, 0.7303], ["Ga", 0.8799, 0.7192, 0.4984], ["O", 0.3473, 0.2266, 0.563], ["Ga", 0.9071, 0.5029, 0.4235], ["Ga", 0.8639, 0.6456, 0.8078], ["Ge", 0.7128, 0.9652, 0.3639], ["O", 0.925, 0.6664, 0.4433], ["O", 0.1881, 0.8024, 0.4664], ["Ge", 0.6872, 0.5083, 0.3683], ["O", 0.0327, 0.9022, 0.3847], ["Ga", 0.9034, 0.9016, 0.7809], ["O", 0.757, 0.1679, 0.674], ["Ga", 0.197, 0.3294, 0.6513], ["O", 0.5867, 0.8295, 0.5186], ["O", 0.7164, 0.7698, 0.762], ["O", 0.3701, 0.8171, 0.7853], ["Ga", 0.0505, 0.1937, 0.7545], ["Ge", 0.5838, 0.9678, 0.5444], ["O", 0.1751, 0.533, 0.7364], ["O", 0.1728, 0.2908, 0.803], ["Ge", 0.9645, 0.2283, 0.3675], ["O", 0.303, 0.1457, 0.6625], ["Ga", 0.1475, 0.2025, 0.2746], ["O", 0.1627, 0.5361, 0.8347], ["O", 0.2772, 0.751, 0.3132], ["O", 0.9323, 0.7692, 0.2971], ["O", 0.6087, 0.5944, 0.8636], ["O", 0.0382, 0.5045, 0.4693], ["O", 0.0897, 0.6812, 0.6785], ["Ga", 0.2899, 0.6328, 0.7843], ["Ga", 0.6258, 0.4094, 0.4855], ["O", 0.2996, 0.6362, 0.5062], ["O", 0.903, 0.7423, 0.206], ["O", 0.411, 0.6617, 0.5932], ["O", 0.7919, 0.442, 0.3701], ["O", 0.2767, 0.6358, 0.2191], ["O", 0.3515, 0.4023, 0.3777], ["Ge", 0.233, 0.4897, 0.254], ["O", 0.964, 0.7714, 0.7621], ["O", 0.4162, 0.9632, 0.682], ["O", 0.8965, 0.8832, 0.491], ["Ge", 0.4573, 0.7314, 0.4771], ["O", 0.2188, 0.3535, 0.9067], ["Ga", 0.055, 0.8552, 0.2512], ["Ge", 0.5701, 0.4313, 0.8455], ["O", 0.0566, 0.1839, 0.331], ["Ga", 0.9663, 0.9959, 0.6595], ["O", 0.6074, 0.9222, 0.7253], ["O", 0.0241, 0.7532, 0.5388], ["O", 0.4144, 0.3283, 0.822], ["O", 0.6231, 0.3489, 0.8857], ["O", 0.8105, 0.9163, 0.3292], ["O", 0.7335, 0.5629, 0.5278], ["Ge", 0.2481, 0.5527, 0.5702], ["O", 0.3833, 0.4158, 0.6334], ["Ge", 0.43, 0.1313, 0.5386], ["O", 0.1459, 0.1358, 0.5023], ["O", 0.5453, 0.8943, 0.3424], ["Ge", 0.274, 0.298, 0.52], ["Ga", 0.0988, 0.7966, 0.4078], ["H", 0.8295, 0.7011, 0.2295], ["H", 0.5192, 0.9265, 0.2669], ["H", 0.1541, 0.0666, 0.2104], ["H", 0.8765, 0.7817, 0.1793], ["H", 0.2698, 0.3123, 0.8951], ["H", 0.9923, 0.6267, 0.8771], ["H", 0.7172, 0.4059, 0.8943], ["H", 0.8161, 0.7863, 0.8675]]}, "definitions": "The barrier for holes is the channel's valence edge less the insulator's, and that for electrons is the insulator's conduction edge less the channel's. By our own rule, the glass's valence edge passes over one filled level for every 20 anions, which in oxides usually puts it 0.2 to 0.7 eV under the highest, and with nitrogen can put it further. Its conduction edge passes over up to as many empty levels that are spread over fewer than ten atoms.", "run_times": ["r²SCAN and HSE06 on the channel in our DFT code, 2 runs (3 to 12 atoms): 24 to 45 s each on 16 vCPUs (AMD EPYC, Intel Xeon).", "melt, quench and vibrations of the glass with PET-MAD, 6 runs (121 atoms): 2,580 to 3,208 s each on 4 vCPUs (AMD EPYC).", "r²SCAN relaxation of the glass in our DFT code, 6 runs (121 atoms): 182 to 1,149 s each on 16 vCPUs (AMD EPYC, Intel Xeon).", "levels of the glass in our DFT code, once with HSE06 and twice with dielectric-dependent PBE0, 6 runs (121 atoms): 630 to 1,525 s each on 16 vCPUs (AMD EPYC, Intel Xeon).", "melt and quench of the film with PET-MAD, 16 runs (155 atoms): 2,557 to 3,363 s each on 4 vCPUs (AMD EPYC).", "relaxation of the sheet on the film with PET-MAD and D3, 16 runs (191 atoms): 334 to 988 s each on 4 vCPUs (AMD EPYC).", "r²SCAN+rVV10 relaxation of the stack in our DFT code, 16 runs (191 atoms): 135 to 217 s each on 16 vCPUs (AMD EPYC, Intel Xeon)."]}